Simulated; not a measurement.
{"formula": "Ti2Pt2SnSi", "space_group": "Pm", "property": "band gap", "method": {"name": "HSE06, without phonons or spin–orbit coupling, but for the values that name the coupling", "program": "dft", "known_error": "In our tests on nine compounds of Pd, Pt or Ir without moments, none an oxide, fluoride or chloride, HSE06 missed the measured gap by 0.3 eV on average, either way."}, "notes": ["The change that spin–orbit coupling makes to the gap is from HSE06 made self-consistent with it.", "HSE06's band edges weren't searched for again with the coupling, so its gap with that may really be narrower.", "Coordinates of k are in the reciprocal axes of the conventional cell."], "caution": "The crystal's structure or ground state is in some doubt; see the notes after the results.", "structure": {"cell": {"a": 10.441, "b": 4.257, "c": 10.469, "beta": 109.44}, "sites": [["Ti", "1a", 0, 0, 0], ["Ti", "1a", 0.2426, 0, 0.7536], ["Ti", "1a", 0.4903, 0, 0.4848], ["Ti", "1a", 0.751, 0, 0.2467], ["Ti", "1b", 0.1201, 0.5, 0.3632], ["Ti", "1b", 0.3687, 0.5, 0.1199], ["Ti", "1b", 0.627, 0.5, 0.8765], ["Ti", "1b", 0.8658, 0.5, 0.6202], ["Pt", "1a", 0.239, 0, 0.9987], ["Pt", "1a", 0.4962, 0, 0.7466], ["Pt", "1a", 0.7326, 0, 0.4838], ["Pt", "1a", 0.9999, 0, 0.2391], ["Pt", "1b", 0.1178, 0.5, 0.6361], ["Pt", "1b", 0.3673, 0.5, 0.357], ["Pt", "1b", 0.635, 0.5, 0.1321], ["Pt", "1b", 0.882, 0.5, 0.8826], ["Sn", "1a", 0.4977, 0, -0.0001], ["Sn", "1a", 0.7478, 0, 0.7452], ["Sn", "1a", 0.9951, 0, 0.4955], ["Sn", "1b", 0.3669, 0.5, 0.6165], ["Si", "1a", 0.2455, 0, 0.243], ["Si", "1b", 0.1203, 0.5, 0.8757], ["Si", "1b", 0.619, 0.5, 0.3671], ["Si", "1b", 0.875, 0.5, 0.1223]], "relaxed_in": "r²SCAN", "starting_structure": "a calculated one from the Open Quantum Materials Database"}, "values": {"band_gap_eV": 1.44, "gap_type": "indirect, but nearly direct", "valence_top_at": "Γ", "conduction_bottom_at": "zone-boundary point k = (0, 0.5, 0)", "least_direct_gap_eV": 1.46, "least_direct_gap_at": "Γ", "band_gap_with_spin_orbit_eV": 1.36, "least_direct_gap_with_spin_orbit_eV": 1.38}, "ground_state": {"method": "r²SCAN", "program": "dft", "energy_above_hull_meV_per_atom": 27, "band_gap_eV": 1.0, "band_gap_with_spin_orbit_eV": 0.88, "magnetic_order": "none"}, "notes_on_the_results": {"notes": ["The remaining notes are on the crystal's structure and ground state.", "The ground state's band edges weren't searched for again with spin–orbit coupling, so its gap with that may be too wide."]}, "run_times": {"this_property": ["HSE06 single point with band energies (24 atoms, 48 k-points, bands at 4 k-points): 1.8 min on 32 vCPUs (Intel Xeon).", "HSE06 single point (24 atoms, 12 k-points): 52 s on 16 vCPUs (Intel Xeon).", "HSE06+SOC single point (24 atoms, 12 k-points): 4.5 min on 32 vCPUs (Intel Xeon).", "Together these used 3.6 vCPU-hours."]}}